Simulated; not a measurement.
{"formula": "Na2LaInCl6", "space_group": "R3", "property": "band gap", "method": {"name": "HSE06, without phonons or spin–orbit coupling, but for the values that name the coupling", "program": "dft"}, "notes": ["Coordinates of k are in the reciprocal axes of the conventional cell."], "values": {"band_gap_eV": 4.58, "gap_type": "direct", "valence_top_at": "zone-boundary point k = (0, 0, 1.5)", "conduction_bottom_at": "zone-boundary point k = (0, 0, 1.5)", "least_direct_gap_eV": 4.58, "band_gap_with_spin_orbit_eV": 4.49}, "structure": {"cell": {"a": 7.226, "c": 18.887}, "sites": [["Na", "3a", 0, 0, 0], ["Na", "3a", 0, 0, 0.4878], ["La", "3a", 0, 0, 0.6903], ["In", "3a", 0, 0, 0.2121], ["Cl", "9b", 0.0151, 0.3567, 0.7543], ["Cl", "9b", 0.019, 0.5998, 0.2565]], "relaxed_in": "r²SCAN+rVV10", "starting_structure": "a calculated one from the Alexandria database"}, "ground_state": {"method": "r²SCAN+rVV10", "program": "dft", "energy_above_hull_meV_per_atom": 74, "band_gap_eV": 3.52, "magnetic_order": "none"}, "notes_on_the_results": {"notes": ["The gap with spin–orbit coupling is HSE06's, less the 0.09 eV that the coupling takes from the gap in r²SCAN on this structure."], "on_the_method": {"known_error": "In our tests on ten ionic halides to which it gave 4 to 6 eV, HSE06 was 1.1 to 2.6 eV narrower than the measured band gap."}}, "run_times": {"this_property": ["HSE06 single point with band energies (10 atoms, 25 k-points, bands at 3 k-points): 27 s on 16 vCPUs (Intel Xeon).", "r²SCAN single point, 2 runs (10 atoms): 9 s (50 k-points) and 16 s (5×5×5 k-mesh) on 4 vCPUs (Intel Xeon).", "r²SCAN single point with band energies, 2 runs (10 atoms, 50 k-points): 15 s (bands at 10 k-points) and 21 s (bands at 42 k-points) on 4 vCPUs (Intel Xeon).", "r²SCAN+SOC single point with band energies (10 atoms, 50 k-points, with a search for the band edges over many further k-points): 42 s on 16 vCPUs (Intel Xeon).", "Together these used 22 vCPU-minutes.", "Of these, the runs added for a study of the band edges with spin–orbit coupling (methods run: r²SCAN, r²SCAN+SOC) used 15 vCPU-minutes.", "A calculation may also rest on runs that weren't added for it."]}}